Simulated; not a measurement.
{"formula": "AgGaCr2O8", "space_group": "P-3", "property": "elastic stiffness", "method": {"name": "r²SCAN, from the stresses under small strains with the atoms relaxed, at 0 K", "program": "dft", "known_error": "In our tests of r²SCAN on semiconductors and insulators without moments, the bulk modulus was typically 6% from the measured one (167 crystals), and the shear modulus 4%, mostly too high (57)."}, "notes": ["The remaining notes are on the crystal's structure and ground state.", "The gap in r²SCAN is typically 20 to 30% too narrow, by our tests."], "caution": "Some of these results are doubtful; see the notes after them.", "structure": {"cell": {"a": 5.405, "c": 6.358}, "sites": [["Ag", "1a", 0, 0, 0], ["Ga", "1b", 0, 0, 0.5], ["Cr", "2d", "1/3", "2/3", 0.2324], ["O", "2d", "1/3", "2/3", 0.9832], ["O", "6g", 0.1434, 0.33, 0.3134]], "relaxed_in": "r²SCAN", "starting_structure": "a calculated one from the Alexandria database"}, "values": {"bulk_modulus_GPa": null, "shear_modulus_GPa": null, "young_modulus_GPa": null, "poisson_ratio": null, "elastically_stable": null, "elastic_constants_GPa": null, "density_g_per_cm3": 4.23}, "ground_state": {"method": "r²SCAN", "program": "dft", "energy_above_hull_meV_per_atom": 22, "magnetic_order": "none"}, "notes_on_the_results": {"notes": ["A strain of about 1% moves atoms by up to 0.76 Å, and that cell ends about 20 meV per atom below the relaxed crystal. So the crystal is unstable, or only a small barrier keeps it from a lower structure, and there are no reliable elastic constants. Atoms of the site O2, counting that element's sites in the structure's order, move furthest, one of them roughly along [10−1], under the strain ε₁ = −1% (x along a and y in the plane of a and b).", "A linear fit to the stresses all the same gives, in GPa, C₁₁ = −52.6, C₁₂ = 256, C₁₃ = 51.0, C₃₃ = 76.4, C₄₄ = 44.7, C₁₄ = −98.8, C₁₅ = −46.0 (atoms relaxed under strains of about 1%, x along a and y in the plane of a and b). By those the crystal would be mechanically unstable, but such a fit can't show that it is. These numbers may be far off, and don't count as results.", "That fit includes the lower structure's stress, so its numbers aren't this crystal's."]}, "run_times": {"this_property": ["r²SCAN relaxation in a fixed cell for the elastic constants, 4 runs (12 atoms, 135 k-points): from 27 s to 28 s (both of those: 10 steps) on 16 vCPUs (AMD EPYC), summing to 1.9 min."]}}